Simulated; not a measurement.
{"formula": "La3Rh3Ga8", "space_group": "Immm", "property": "relaxed structure and formation energy", "method": {"name": "r²SCAN", "program": "dft", "known_error": "On alloys and other crystals with few anions or none in our tests, it missed measured formation enthalpies by 0.05 eV per atom and volumes by 1.5% on average. Its competing phases and elements may have used any of our builds. Put on one zero, their energies agreed within 0.13 meV per atom in nine of ten, but about one magnetic run in fifty ended in another state."}, "notes": ["A learned potential took the relaxation's first steps, and DFT finished it. No distortion of lower symmetry was looked for, except any that an order of spins or orbitals brings, so the crystal may be unstable against one.", "The hull is built from a list of measured and predicted phases of these elements, in the same method. Most of those were relaxed by a learned potential and then loosely by DFT, which in a few left the potential's cell as it was.", "In our tests the cohesive energies of 22 transition metals missed by 0.4 eV per atom on average, and a compound carries its elements' errors in proportion.", "The states at the Fermi level are averaged over about 0.1 eV.", "A label such as La1 counts that element's sites, in the structure's order.", "The formation energy is relative to double hcp La, fcc Rh and α-Ga.", "Our list of phases has no other structure of this formula, so none was compared."], "structure": {"cell": {"a": 4.305, "b": 10.018, "c": 12.511}, "sites": [["La", "2a", 0, 0, 0], ["La", "4i", 0, 0, 0.3292], ["Rh", "2d", 0.5, 0, 0.5], ["Rh", "4h", 0, 0.2248, 0.5], ["Ga", "8l", 0, 0.2812, 0.12], ["Ga", "8l", 0, 0.3637, 0.3284]], "relaxed_in": "r²SCAN", "before_relaxation": {"source": "a calculated one from the Alexandria database", "space_group": "Immm", "cell": {"a": 4.349, "b": 10.044, "c": 12.552}, "sites": [["La", "2a", 0, 0, 0], ["La", "4i", 0, 0, 0.3287], ["Rh", "2d", 0.5, 0, 0.5], ["Rh", "4h", 0, 0.2229, 0.5], ["Ga", "8l", 0, 0.2811, 0.1206], ["Ga", "8l", 0, 0.3655, 0.329]]}}, "values": {"formation_energy_eV_per_atom": -0.766, "energy_above_hull_meV_per_atom": 69, "cohesive_energy_eV_per_atom": 4.4, "band_gap_eV": 0.0, "states_at_fermi_level_per_eV_per_atom": 0.6, "unenhanced_sommerfeld_coefficient_mJ_per_K2_per_mol_of_atoms": 1.41, "density_g_per_cm3": 7.9, "volume_Å3_per_atom": 19.27, "magnetic_order": "none", "dimensions_of_bonding": 3, "is_polar": false, "nearest_neighbours_Å": {"Rh–Ga": 2.56, "La–Rh": 3.03, "La–Ga": 3.14}, "neighbours": {"La1": "12 Ga (4 at 3.19 and 8 at 3.33 Å) and 4 Rh at 3.50 Å", "La2": "4 Rh (2 at 3.03 and 2 at 3.10 Å) and 8 Ga (4 at 3.14 and 4 at 3.22 Å)", "Rh1": "4 Ga at 2.66 Å, 4 La at 3.03 Å and 4 Rh at 3.11 Å [distorted cuboctahedron]", "Rh2": "6 Ga (2 at 2.56 and 4 at 2.62 Å), 4 La (2 at 3.10 and 2 at 3.50 Å) and 2 Rh at 3.11 Å", "Ga1": "3 Rh (2 at 2.62 and 1 at 2.66 Å), 4 Ga (2 at 2.68, 1 at 2.74 and 1 at 3.00 Å) and 3 La (2 at 3.14 and 1 at 3.19 Å)", "Ga2": "1 Rh at 2.56 Å, 4 Ga (2 at 2.68, 1 at 2.73 and 1 at 2.74 Å) and 4 La (2 at 3.22 and 2 at 3.33 Å)"}, "lowest_mixture_of_other_formulas": [{"formula": "LaRhGa3", "space_group": "Cmcm", "share_of_atoms": 0.536, "formation_energy_eV_per_atom": -0.82, "structure_is_from": "OQMD"}, {"formula": "La2Rh3Ga5", "space_group": "Ibam", "share_of_atoms": 0.357, "formation_energy_eV_per_atom": -0.862, "structure_is_from": "Alexandria"}, {"formula": "LaGa2", "space_group": "P6/mmm", "share_of_atoms": 0.107, "formation_energy_eV_per_atom": -0.819, "structure_is_from": "the Materials Project"}], "energy_above_that_mixture_meV_per_atom": 69}, "notes_on_the_results": {"notes": ["No lower state came from starting with parallel or opposed spins."]}, "run_times": {"relaxation_and_ground_state": ["The learned potential PET-MAD, first guess at the structure, which DFT may not use (14 atoms): 9 s on 4 vCPUs (Intel Xeon).", "r²SCAN single point, 4 runs (14 atoms): from 12 s (135 k-points, light settings) to 19 s (40 k-points, spin-polarised) on 4 vCPUs, summing to 67 s.", "r²SCAN single point, 9 runs: from 9 s (14 atoms, 135 k-points, spin-polarised, light settings) to 31 s (28 atoms, 72 k-points, spin-polarised, light settings) on 16 vCPUs, summing to 2.1 min.", "r²SCAN relaxation (14 atoms, 135 k-points, 6 steps): 15 s on 16 vCPUs (AMD EPYC).", "r²SCAN single point with band energies (14 atoms, 160 k-points, bands at 135 k-points): 16 s on 16 vCPUs (AMD EPYC).", "Together these used 47 vCPU-minutes."]}}